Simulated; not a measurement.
{"formula": "La4N2Te2Se", "space_group": "C2/m", "property": "phonon spectrum", "method": {"name": "harmonic phonons by finite displacements in r²SCAN+rVV10", "program": "The DFT code for the forces and phonopy 4.13 for the interpolation, with our own scripts for the force constants and sums", "known_error": "In our tests of r²SCAN on insulators without moments, the highest optical frequency at Γ, without any longitudinal shift, was typically 1.3% from the measured one (91 crystals) and the entropy at 298 K 1.2% (62), with nine in ten within about 6 and 4%, but one soft polar mode was 30% too low."}, "notes": ["The force constants are from frozen waves at 6 distinct wavevectors, on a superlattice that is at least 8 Å across.", "The LO–TO splitting is from Born charges and ε∞ found by perturbation theory with r²SCAN.", "The optical frequencies at Γ are without the shift of the longitudinal modes.", "On a superlattice under 10 Å across the displacements may be off by 5% or more, since it has few of the long waves on which they rest.", "The sums over the modes are given whether or not the crystal survives to each temperature, and leave out anharmonicity and thermal expansion.", "An instability between the calculated wavevectors could be missed, as could a weak one to a uniform strain.", "The Debye temperature is that of a Debye spectrum with the same mean frequency, and can lie far from the usual one, which rests on the sound waves.", "The dispersion's lines are in the reciprocal axes of the conventional cell, and run from Γ up to the wave that doubles the primitive cell. A point with * is interpolated, which is least sure for the lowest branches, and can make a real mode imaginary. At ζ = 0 the longitudinal modes have their shift for that direction. On a superlattice under 10 Å across, a low mode with * can be off by half or more, as one was in our test of HfVGe.", "Wavevectors q are in the reciprocal axes of the conventional cell.", "The values leave out spin–orbit coupling.", "The remaining notes are on the crystal's structure and ground state.", "Without spin–orbit coupling, a narrow gap in r²SCAN+rVV10 of a compound of Sb, Te, Hg or Tl can be too wide as well as too narrow."], "structure": {"cell": {"a": 16.084, "b": 4.196, "c": 7.754, "beta": 110.34}, "sites": [["La", "4i", 0.2117, 0, 0.155], ["La", "4i", 0.4591, 0, 0.2396], ["N", "4i", 0.3265, 0, 0.0234], ["Te", "4i", 0.1318, 0, 0.5354], ["Se", "2a", 0, 0, 0]], "relaxed_in": "r²SCAN+rVV10", "starting_structure": "a calculated one from the Alexandria database"}, "values": {"has_imaginary_modes": false, "highest_frequency_cm-1": 568, "optical_frequencies_at_gamma_cm-1": [69, 69, 72, 82, 88, 89, 90, 93, 103, 104, 108, 115, 125, 156, 156, 165, 181, 182, 298, 347, 349, 411, 471, 547], "highest_longitudinal_frequency_at_gamma_cm-1": 568, "frequencies_at_zone_boundary_cm-1": {"q = (0, 0, 1/2)": [28, 31, 59, 60, 65, 71, 77, 82, 86, 92, 98, 98, 110, 111, 116, 129, 155, 162, 169, 174, 186, 296, 347, 351, 407, 544, 556], "q = (1, 0, 0)": [37, 49, 49, 51, 66, 72, 79, 85, 94, 94, 95, 101, 108, 114, 128, 134, 140, 156, 167, 178, 185, 298, 341, 345, 449, 539, 563], "q = (1, 0, 1/2)": [44, 46, 57, 61, 66, 67, 73, 76, 86, 91, 102, 105, 105, 108, 130, 136, 136, 155, 170, 182, 196, 300, 344, 345, 464, 480, 549], "q = (1/2, 1/2, 1/2)": [63, 68, 71, 79, 83, 88, 90, 94, 99, 103, 107, 112, 120, 122, 126, 140, 147, 157, 170, 180, 181, 314, 321, 408, 412, 496, 508], "q = (1/2, 1/2, 0)": [67, 68, 81, 81, 85, 85, 87, 91, 99, 101, 106, 111, 116, 122, 123, 138, 156, 159, 169, 178, 179, 313, 320, 407, 420, 505, 508]}, "dispersion_cm-1": {"(ζ, 0, 0)": {"ζ = 0": [0, 0, 0, 69, 72, 74, 82, 88, 89, 90, 100, 103, 104, 108, 115, 136, 155, 156, 177, 181, 182, 298, 347, 349, 433, 547, 553], "ζ = 1/2*": [22, 26, 39, 65, 65, 71, 86, 86, 90, 94, 95, 101, 108, 113, 118, 136, 149, 156, 170, 181, 184, 298, 345, 346, 441, 542, 559], "ζ = 1": [37, 49, 49, 51, 66, 72, 79, 85, 94, 94, 95, 101, 108, 114, 128, 134, 140, 156, 167, 178, 185, 298, 341, 345, 449, 539, 563]}, "(0, ζ, 0)": {"ζ = 0": [0, 0, 0, 69, 69, 82, 82, 88, 89, 93, 95, 103, 104, 108, 115, 125, 155, 165, 168, 181, 182, 347, 349, 392, 411, 471, 547], "ζ = 1/2*": [67, 69, 79, 80, 84, 85, 88, 95, 98, 102, 103, 110, 118, 122, 125, 137, 156, 159, 169, 177, 179, 316, 317, 412, 416, 504, 509], "ζ = 1": [37, 49, 49, 51, 66, 72, 79, 85, 94, 94, 95, 101, 108, 114, 128, 134, 140, 156, 167, 178, 185, 298, 341, 345, 449, 539, 563]}, "(0, 0, ζ)": {"ζ = 0": [0, 0, 0, 69, 70, 72, 82, 88, 89, 90, 97, 103, 108, 115, 124, 128, 155, 156, 170, 181, 183, 298, 347, 349, 411, 543, 547], "ζ = 1/4*": [18, 19, 43, 65, 66, 72, 76, 83, 85, 95, 96, 108, 109, 114, 119, 128, 155, 156, 171, 179, 184, 297, 347, 350, 409, 542, 553], "ζ = 1/2": [28, 31, 59, 60, 65, 71, 77, 82, 86, 92, 98, 98, 110, 111, 116, 129, 155, 162, 169, 174, 186, 296, 347, 351, 407, 544, 556]}}, "density_of_states": {"bin_width_cm-1": 40, "percent_of_modes": [2, 17, 32, 15, 12, 0, 0, 4, 5, 1, 4, 2, 4, 3, 0]}, "mean_frequency_cm-1": 177, "mean_frequency_by_element_cm-1": {"La": 120, "N": 403, "Te": 86, "Se": 138}, "debye_temperature_of_the_mean_frequency_K": 340, "widest_gap_cm-1": 100, "branch_groups": [{"branches": 21, "range_cm-1": [0, 196], "kinetic_energy_percent": {"La": 56, "Te": 29, "Se": 14}}, {"branches": 6, "range_cm-1": [296, 568], "kinetic_energy_percent": {"N": 96}}], "zero_point_energy_meV_per_atom": 32.9, "vibrational_free_energy_meV_per_atom": {"50 K": 32, "100 K": 27, "200 K": 5, "298 K": -28, "600 K": -170, "1000 K": -417}, "vibrational_entropy_J_per_K_mol_atoms": {"50 K": 5.2, "100 K": 14.3, "200 K": 27.4, "298 K": 36.2, "600 K": 52.8, "1000 K": 65.4}, "isochoric_heat_capacity_J_per_K_mol_atoms": {"50 K": 9.6, "100 K": 16.3, "200 K": 21.1, "298 K": 22.9, "600 K": 24.4, "1000 K": 24.7}, "isochoric_specific_heat_at_298_K_J_per_g_K": 0.225, "mean_on_site_force_constant_N_per_m": {"La": 145, "N": 142, "Te": 60, "Se": 97}, "rms_displacement_along_one_axis_at_298_K_Å": {"La": 0.087, "N": 0.093, "Te": 0.102, "Se": 0.092}, "rms_displacement_along_one_axis_at_0_K_Å": {"La": 0.035, "N": 0.059, "Te": 0.041, "Se": 0.042}, "rms_displacement_by_axis_at_298_K_Å": {"La": {"a": 0.087, "b": 0.085, "c": 0.091}, "N": {"a": 0.087, "b": 0.092, "c": 0.099}, "Te": {"a": 0.103, "b": 0.101, "c": 0.101}, "Se": {"a": 0.088, "b": 0.088, "c": 0.094}}}, "ground_state": {"method": "r²SCAN+rVV10", "program": "dft", "energy_above_hull_meV_per_atom": 5, "magnetic_order": "none"}, "notes_on_the_results": {"notes": ["The zone's boundary is listed only where a wave doubles the cell. The softest mode there has 74% of its kinetic energy on La, 12% on Te and 10% on Se, and moves the atoms mostly along b."]}, "run_times": {"this_property": ["r²SCAN+rVV10 single point, 83 runs: from 20 s (9 atoms, 256 k-points) to 64 s (18 atoms, 128 k-points) on 16 vCPUs (AMD EPYC), summing to 55 min.", "r²SCAN DFPT permittivity and Born charges with their ground state (9 atoms, 96 k-points, further k-points of its own for the field's response): 50 s on 16 vCPUs (AMD EPYC).", "phonopy, phonon spectrum and thermal properties from given force constants (9 atoms): 4 s on 4 vCPUs (Intel Xeon).", "phonopy, phonon density of states from given force constants (9 atoms): 2 s on 4 vCPUs (Intel Xeon).", "phonopy, phonon dispersion from given force constants (9 atoms): 2 s on 4 vCPUs (Intel Xeon).", "Together these used 15 vCPU-hours."]}}